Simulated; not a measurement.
{"formula": "CdSnAsP", "space_group": "R3m", "property": "surface energy and work function", "of": {"face": "(0 1 -1 2)", "terminations": ["AsP, with Sn at 0.80 Å beneath it as cut", "Cd, with Sn at 0.15 Å beneath it as cut"]}, "method": {"name": "r²SCAN+rVV10 on a slab", "program": "dft", "known_error": "In our r²SCAN tests, work functions were 0.2 eV too low on average and up to 0.7 (37 faces of 16 crystals), and five elements' mean surface energies within 21% of measurement; compounds' are untested."}, "notes": ["The surface stress is rough: in our test on one face of a metal, it went from 0.8 to 1.9 N/m with the mesh and the thickness.", "The cut breaks 3.2 Cd–P (2.51 Å) and 3.2 Sn–As (2.69 Å) bonds per nm², for the two new faces together.", "The slab's two sides differ, so its energy and stress are their means, and any pair of numbers is in the order of the terminations.", "The slab is bare and stoichiometric. A learned potential (PET-OMat) chose its cut and starting positions, from which r²SCAN+rVV10 relaxed it, with its middle held. A reconstruction may have been missed, and no other thickness was tried.", "The values leave out spin–orbit coupling."], "caution": "The crystal's structure or ground state is in some doubt; see the notes after the results.", "values": {"mean_surface_energy_J_per_m2": 0.83, "work_function_eV": [5.85, 4.85], "mean_tensile_surface_stress_averaged_over_directions_N_per_m": 0.5, "outer_atoms_move_out_from_slab_middle_A": [{"P": -0.23, "As": 0.16}, {"Cd": -0.63}]}, "structure": {"cell": {"a": 4.238, "c": 20.658}, "sites": [["Cd", "3a", 0, 0, 0], ["Sn", "3a", 0, 0, 0.4784], ["As", "3a", 0, 0, 0.8662], ["P", "3a", 0, 0, 0.3597]], "relaxed_in": "r²SCAN+rVV10", "starting_structure": "a calculated one from the Alexandria database", "slab": {"atoms": 20, "thickness_A": 17.3, "surface_cell": {"a": 4.24, "b": 7.31, "gamma": 90.0}}}, "ground_state": {"method": "r²SCAN+rVV10", "program": "dft", "energy_above_hull_meV_per_atom": 48, "magnetic_order": "none"}, "notes_on_the_results": {"notes": ["Another cut of this face gives 0.82 J/m², as the mean of its two sides.", "The remaining notes are on the crystal's structure and ground state.", "Another structure of this formula, one from OQMD in space group Cc, lies 46 meV per atom below the crystal.", "The ground state's bands, in r²SCAN+rVV10, touch or overlap only slightly, and that functional can close a real gap."]}, "run_times": {"this_property": ["The learned potential PET-OMat, first guess at the structure, which DFT may not use (4 atoms): 9 s on 4 vCPUs (AMD EPYC).", "The learned potential PET-OMat, screening and relaxations of candidate slabs, 3 runs (at most 112 atoms): from 47 s (1 face) to 3.1 min (12 faces) on 16 vCPUs, summing to 5.0 min.", "r²SCAN+rVV10 relaxation in a fixed cell, 6 runs (cell with vacuum): from 10 s (8 atoms, 81 k-points, 5 steps) to 3.4 min (40 atoms, 25 k-points, 10 steps) on 16 vCPUs, summing to 10 min.", "r²SCAN+rVV10 single point, 3 runs: from 19 s (8 atoms, 169 k-points, cell with vacuum) to 89 s (4 atoms, 1,976 k-points) on 4 vCPUs (AMD EPYC), summing to 2.6 min.", "r²SCAN+rVV10 single point, 8 runs: from 35 s (8 atoms, 936 k-points) to 2.6 min (40 atoms, 56 k-points, cell with vacuum) on 16 vCPUs (AMD EPYC), summing to 11 min.", "Together these used 7.0 vCPU-hours.", "These runs were for 6 cuts of its faces together."]}}